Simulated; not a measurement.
{"formula": "In7GaO12", "space_group": "C2/c", "property": "Raman spectrum", "method": {"name": "harmonic modes at Γ, from force constants, Born charges and Raman tensors by perturbation theory in r²SCAN, with Placzek's formula for a powder's areas at 532 nm and 300 K, off resonance", "program": "The DFT code, with our own scripts for the modes, their symmetries and their areas", "known_error": "In our tests on 40 insulators, half of 110 measured Raman lines were met within 1.4%, and nine in ten within 7%; the line of largest area was the one that is measured strongest in 8 of 10 crystals (whose spectra we took from memory), and no efficiency was set against a measured one."}, "notes": ["Strongest means of largest area. Widths aren't calculated, and a narrow line may stand taller.", "Only a few kinds of bond are examined in naming a mode's motion, so it may also stretch others.", "The remaining notes are on the crystal's structure and ground state.", "The gap of an oxide of Zn, Cd, In or tetravalent Sn in r²SCAN is often half the real one."], "caution": "Some of these results are doubtful; see the notes after them.", "values": {"lines_allowed_by_symmetry": 54, "strongest_line_cm-1": 500, "strongest_line_percent_of_area": 22, "strongest_line_efficiency_1e-9_per_cm_per_sr": 42, "total_efficiency_1e-9_per_cm_per_sr": 190, "lines": [{"frequency_cm-1": 108, "symmetry": "Bg", "area_percent_of_strongest": 5, "kinetic_energy_and_motion": "In 94%"}, {"frequency_cm-1": 109, "symmetry": "Ag", "area_percent_of_strongest": 8, "kinetic_energy_and_motion": "In 94%"}, {"frequency_cm-1": 109, "symmetry": "Bg", "area_percent_of_strongest": 4, "kinetic_energy_and_motion": "In 94%"}, {"frequency_cm-1": 118, "symmetry": "Bg", "area_percent_of_strongest": "<1", "kinetic_energy_and_motion": "In 94%"}, {"frequency_cm-1": 120, "symmetry": "Ag", "area_percent_of_strongest": 4, "kinetic_energy_and_motion": "In 93%"}, {"frequency_cm-1": 121, "symmetry": "Bg", "area_percent_of_strongest": "<1", "kinetic_energy_and_motion": "In 92%"}, {"frequency_cm-1": 140, "symmetry": "Ag", "area_percent_of_strongest": 63, "kinetic_energy_and_motion": "In 91%"}, {"frequency_cm-1": 149, "symmetry": "Ag", "area_percent_of_strongest": 2, "kinetic_energy_and_motion": "In 92%"}, {"frequency_cm-1": 150, "symmetry": "Bg", "area_percent_of_strongest": 1, "kinetic_energy_and_motion": "In 93%"}, {"frequency_cm-1": 151, "symmetry": "Bg", "area_percent_of_strongest": "<1", "kinetic_energy_and_motion": "In 93%"}, {"frequency_cm-1": 166, "symmetry": "Ag", "area_percent_of_strongest": "<1", "kinetic_energy_and_motion": "In 89%"}, {"frequency_cm-1": 167, "symmetry": "Ag", "area_percent_of_strongest": "<1", "kinetic_energy_and_motion": "In 90%"}, {"frequency_cm-1": 201, "symmetry": "Bg", "area_percent_of_strongest": "<1", "kinetic_energy_and_motion": "In 89%"}, {"frequency_cm-1": 205, "symmetry": "Ag", "area_percent_of_strongest": "<1", "kinetic_energy_and_motion": "In 89%"}, {"frequency_cm-1": 208, "symmetry": "Bg", "area_percent_of_strongest": "<1", "kinetic_energy_and_motion": "In 89%"}, {"frequency_cm-1": 215, "symmetry": "Bg", "area_percent_of_strongest": "<1", "kinetic_energy_and_motion": "In 93%"}, {"frequency_cm-1": 215, "symmetry": "Ag", "area_percent_of_strongest": 1, "kinetic_energy_and_motion": "In 93%"}, {"frequency_cm-1": 216, "symmetry": "Bg", "area_percent_of_strongest": 1, "kinetic_energy_and_motion": "In 93%"}, {"frequency_cm-1": 283, "symmetry": "Ag", "area_percent_of_strongest": 4, "kinetic_energy_and_motion": "O 95%"}, {"frequency_cm-1": 290, "symmetry": "Ag", "area_percent_of_strongest": 5, "kinetic_energy_and_motion": "O 96%"}, {"frequency_cm-1": 296, "symmetry": "Bg", "area_percent_of_strongest": 20, "kinetic_energy_and_motion": "O 93%"}, {"frequency_cm-1": 297, "symmetry": "Bg", "area_percent_of_strongest": 6, "kinetic_energy_and_motion": "O 97%"}, {"frequency_cm-1": 306, "symmetry": "Ag", "area_percent_of_strongest": 22, "kinetic_energy_and_motion": "O 95%; stretches In–O"}, {"frequency_cm-1": 311, "symmetry": "Ag", "area_percent_of_strongest": 20, "kinetic_energy_and_motion": "O 96%; stretches In–O"}, {"frequency_cm-1": 317, "symmetry": "Bg", "area_percent_of_strongest": 15, "kinetic_energy_and_motion": "O 96%; stretches In–O"}, {"frequency_cm-1": 324, "symmetry": "Bg", "area_percent_of_strongest": 22, "kinetic_energy_and_motion": "O 95%; stretches In–O"}, {"frequency_cm-1": 328, "symmetry": "Ag", "area_percent_of_strongest": 17, "kinetic_energy_and_motion": "O 96%; stretches In–O"}, {"frequency_cm-1": 365, "symmetry": "Bg", "area_percent_of_strongest": 8, "kinetic_energy_and_motion": "O 95%; stretches In–O"}, {"frequency_cm-1": 370, "symmetry": "Ag", "area_percent_of_strongest": 16, "kinetic_energy_and_motion": "O 94%; stretches In–O"}, {"frequency_cm-1": 372, "symmetry": "Bg", "area_percent_of_strongest": 9, "kinetic_energy_and_motion": "O 94%; stretches In–O"}, {"frequency_cm-1": 381, "symmetry": "Ag", "area_percent_of_strongest": 2, "kinetic_energy_and_motion": "O 95%; stretches In–O"}, {"frequency_cm-1": 386, "symmetry": "Bg", "area_percent_of_strongest": 3, "kinetic_energy_and_motion": "O 94%; stretches In–O"}, {"frequency_cm-1": 392, "symmetry": "Bg", "area_percent_of_strongest": 3, "kinetic_energy_and_motion": "O 95%; stretches In–O"}, {"frequency_cm-1": 403, "symmetry": "Ag", "area_percent_of_strongest": 1, "kinetic_energy_and_motion": "O 94%; stretches In–O"}, {"frequency_cm-1": 410, "symmetry": "Ag", "area_percent_of_strongest": 1, "kinetic_energy_and_motion": "O 93%; stretches In–O"}, {"frequency_cm-1": 448, "symmetry": "Bg", "area_percent_of_strongest": "<1", "kinetic_energy_and_motion": "O 96%; stretches In–O"}, {"frequency_cm-1": 456, "symmetry": "Ag", "area_percent_of_strongest": 3, "kinetic_energy_and_motion": "O 95%; stretches In–O"}, {"frequency_cm-1": 460, "symmetry": "Bg", "area_percent_of_strongest": "<1", "kinetic_energy_and_motion": "O 95%; stretches In–O"}, {"frequency_cm-1": 469, "symmetry": "Bg", "area_percent_of_strongest": "<1", "kinetic_energy_and_motion": "O 93%; stretches In–O"}, {"frequency_cm-1": 470, "symmetry": "Ag", "area_percent_of_strongest": 5, "kinetic_energy_and_motion": "O 93%; stretches In–O"}, {"frequency_cm-1": 474, "symmetry": "Bg", "area_percent_of_strongest": "<1", "kinetic_energy_and_motion": "O 93%; stretches In–O"}, {"frequency_cm-1": 500, "symmetry": "Ag", "area_percent_of_strongest": 100, "kinetic_energy_and_motion": "O 98%; stretches In–O"}, {"frequency_cm-1": 510, "symmetry": "Bg", "area_percent_of_strongest": 1, "kinetic_energy_and_motion": "O 98%; stretches In–O"}, {"frequency_cm-1": 513, "symmetry": "Bg", "area_percent_of_strongest": "<1", "kinetic_energy_and_motion": "O 99%; stretches In–O"}, {"frequency_cm-1": 513, "symmetry": "Ag", "area_percent_of_strongest": 4, "kinetic_energy_and_motion": "O 99%; stretches In–O"}, {"frequency_cm-1": 531, "symmetry": "Bg", "area_percent_of_strongest": "<1", "kinetic_energy_and_motion": "O 98%; stretches In–O"}, {"frequency_cm-1": 538, "symmetry": "Ag", "area_percent_of_strongest": 9, "kinetic_energy_and_motion": "O 97%; stretches In–O"}, {"frequency_cm-1": 545, "symmetry": "Bg", "area_percent_of_strongest": "<1", "kinetic_energy_and_motion": "O 97%; stretches In–O"}, {"frequency_cm-1": 590, "symmetry": "Ag", "area_percent_of_strongest": 5, "kinetic_energy_and_motion": "O 100%; stretches In–O"}, {"frequency_cm-1": 592, "symmetry": "Ag", "area_percent_of_strongest": 5, "kinetic_energy_and_motion": "O 100%; stretches In–O"}, {"frequency_cm-1": 604, "symmetry": "Ag", "area_percent_of_strongest": 8, "kinetic_energy_and_motion": "O 99%; stretches In–O"}, {"frequency_cm-1": 628, "symmetry": "Bg", "area_percent_of_strongest": 3, "kinetic_energy_and_motion": "O 97%; stretches In–O"}, {"frequency_cm-1": 636, "symmetry": "Ag", "area_percent_of_strongest": 26, "kinetic_energy_and_motion": "O 97%; stretches In–O"}, {"frequency_cm-1": 637, "symmetry": "Bg", "area_percent_of_strongest": 9, "kinetic_energy_and_motion": "O 97%; stretches In–O"}], "optical_modes_by_where_symmetry_allows_them": {"Raman": "26Ag + 28Bg", "infrared": "31Au + 32Bu"}, "mean_electronic_permittivity": 4.3}, "structure": {"cell": {"a": 14.171, "b": 10.045, "c": 10.043, "beta": 134.84}, "sites": [["In", "4a", 0, 0, 0], ["In", "4e", 0, 0.2204, 0.25], ["In", "4e", 0, 0.7093, 0.25], ["In", "8f", 0.2148, 0.2512, 0.7178], ["In", "8f", 0.2446, 0.4973, 0.5299], ["Ga", "4b", 0, 0.5, 0], ["O", "8f", 0.0841, 0.3729, 0.4545], ["O", "8f", 0.098, 0.1341, 0.7419], ["O", "8f", 0.1269, 0.3665, 0.0392], ["O", "8f", 0.1336, 0.4155, 0.7617], ["O", "8f", 0.1346, 0.1396, 0.2293], ["O", "8f", 0.1398, 0.0983, 0.5065]], "relaxed_in": "r²SCAN", "starting_structure": "an ordered model of a disordered alloy, made by putting other elements into a structure from the Materials Project or the Crystallography Open Database and relaxing it with the learned potential PET-OMat"}, "ground_state": {"method": "r²SCAN", "program": "dft", "energy_above_hull_meV_per_atom": 19, "magnetic_order": "none"}, "notes_on_the_results": {"notes": ["In the vibration at 500 cm⁻¹, with the largest move of an atom taken as 0.1 Å, the first-order changes of length include +0.03 to +0.06 Å for Ga–O (2.01 to 2.05 Å long, and changing most at 2.05) and −0.09 to +0.05 Å for In–O (2.11 to 2.24 Å long, and changing most at 2.18).", "With a least direct gap of only 1.73 eV in r²SCAN, the Raman strengths are rough, and in our test a gap of 1.2 eV gave ZnO the wrong strongest line. They grow fast as a gap narrows, so any error in the gap shows in them, and a laser of 2.33 eV that is near the real gap, or above it, gives other strengths, by resonance.", "A separate calculation of its harmonic spectrum, by frozen waves, found no imaginary mode at its own wavevectors."]}, "run_times": {"this_property": ["r²SCAN DFPT Γ-point phonons, permittivity and Born charges with their ground state (40 atoms, 3×3×3 k-mesh, further k-points of its own for the field's response): 6.8 min on 16 vCPUs (AMD EPYC).", "r²SCAN DFPT Raman tensors and χ⁽²⁾ with their ground state (40 atoms, 3×3×3 k-mesh, 100-point k-mesh for the density and further k-points of its own for the field's response): 22 min on 16 vCPUs (AMD EPYC).", "Together these used 7.8 vCPU-hours."]}}